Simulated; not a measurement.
{"formula": "La4CoSnSb", "space_group": "Cmcm", "property": "plasma frequency and Fermi velocity", "method": {"name": "r²SCAN", "program": "The DFT code and BoltzTraP2 26.3.1", "known_error": "In our tests on 28 metals, its plasma frequencies missed the measured ones by 13% in the median and were mostly too high, most of all in the magnets Fe and FeSn, at 1.7 and 2.6 times the measured."}, "notes": ["BoltzTraP2 interpolated the bands from 1495 irreducible k-points. The sums over the Fermi surface are at 300 K, without spin–orbit coupling. The plasma frequency is Drude's, unscreened. All electrons are taken to have one mean free path λ, which isn't calculated. Correlations that make electrons heavier are left out.", "The remaining notes are on the crystal's structure and ground state.", "r²SCAN puts the magnetic metals Cr, Fe and Co too low in energy beside many of their compounds, so one that has been made can seem unstable, most of all where that element is among its competing phases."], "values": {"plasma_frequency_eV": 2.24, "rms_fermi_velocity_1e5_m_per_s": 3.5, "resistivity_times_mean_free_path_1e-16_ohm_m2": 37.2, "lowest_plasma_frequency_eV": 1.55, "highest_plasma_frequency_eV": 2.55, "resistivity_times_mean_free_path_along_best_axis_1e-16_ohm_m2": 29.1, "resistivity_times_mean_free_path_along_worst_axis_1e-16_ohm_m2": 72.3}, "structure": {"cell": {"a": 7.057, "b": 17.707, "c": 7.064}, "sites": [["La", "4c", 0, 0.0756, 0.25], ["La", "4c", 0, 0.4218, 0.25], ["La", "8d", 0.25, 0.25, 0], ["Co", "4c", 0, 0.251, 0.25], ["Sn", "4c", 0, 0.8908, 0.25], ["Sb", "4c", 0, 0.6089, 0.25]], "relaxed_in": "r²SCAN", "starting_structure": "a calculated one from the Alexandria database"}, "ground_state": {"method": "r²SCAN", "program": "dft", "energy_above_hull_meV_per_atom": 28, "magnetic_order": "none"}, "notes_on_the_results": {"notes": ["The plasma frequency is 2.55 eV along c, 2.49 along a and 1.55 along b, with a root mean square of 2.24. On their own k-mesh, these sums have 0.49 states per eV and atom at the Fermi level.", "The resistivity times λ is 29.1 × 10⁻¹⁶ Ω m² along c, 30.8 along a and 72.3 along b, with a harmonic mean of 37.2."]}, "run_times": {"this_property": ["r²SCAN single point with band energies, 10 runs (14 atoms, 120 k-points): from 19 s (bands at 37 k-points) to 86 s (bands at 748 k-points) on 16 vCPUs (AMD EPYC), summing to 8.7 min.", "BoltzTraP2, band interpolation and Boltzmann transport, 5 runs (14 atoms): from 3 s (6 bands, 37 irreducible k-points) to 13 s (8 bands, 1,495 irreducible k-points) on 4 vCPUs (AMD EPYC), summing to 27 s.", "Together these used 2.3 vCPU-hours."]}}